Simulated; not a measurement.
{"formula": "KDyMo2O8", "space_group": "Pbcn", "property": "Bader charges", "method": {"name": "r²SCAN, with Bader's analysis of the density", "program": "our DFT code", "known_error": "In our tests on ten compounds of lanthanides with 4f in the core, our DFT code's charge on the lanthanide was 0.03 to 0.08 e higher than VASP's, and no other element's differed by more."}, "notes": ["Sites are numbered by element in the order of the structure's list, and are given only where an element's atoms differ by 0.05 e or more.", "A Bader charge is not an oxidation state: in a salt it's usually smaller, and in an alloy it also counts how the atoms share the space.", "Our own script averages the atoms' charges, and gives any maximum of the density on a bond between two like atoms of a non-metal or metalloid to those atoms.", "The remaining notes are on the crystal's structure and ground state.", "Dy is calculated as trivalent, with its 4f electrons held in the core, so their moment and levels are left out. Its PAW file is pslibrary's, regenerated with an added f projector that was set by agreement with VASP.", "The gap in r²SCAN is usually too narrow, but the 4f levels that are left out, above all Pr's and Tb's, can really lie inside a wide gap, and make the real one narrower still."], "values": {"mean_charges_e": {"K": 0.9, "Dy": 2.29, "Mo": 2.75, "O": -1.09}, "charges_of_unlike_sites_e": {"O1": -0.96, "O2": -1.07, "O3": -1.12, "O4": -1.2}, "mean_basin_volumes_Å3": {"K": 20.6, "Dy": 12.9, "Mo": 10.0, "O": 15.8}}, "structure": {"cell": {"a": 5.066, "b": 18.485, "c": 7.926}, "sites": [["K", "4c", 0, 0.2263, 0.25], ["Dy", "4c", 0, 0.9957, 0.25], ["Mo", "8d", 0.0204, 0.3992, 0.511], ["O", "8d", 0.107, 0.3128, 0.9829], ["O", "8d", 0.2315, 0.4023, 0.3337], ["O", "8d", 0.2408, 0.4069, 0.6861], ["O", "8d", 0.2506, 0.4654, 0.0029]], "relaxed_in": "r²SCAN", "starting_structure": "a measured one from the Crystallography Open Database"}, "ground_state": {"method": "r²SCAN", "program": "our DFT code", "energy_above_hull_meV_per_atom": 0, "magnetic_order_without_4f_moments": "none"}, "notes_on_the_results": {"notes": ["The basins leave out 3% of the cell, where the density is under 0.001 electrons per bohr³."]}, "run_times": {"this_property": ["Our DFT code, r²SCAN single point with Bader charges (48 atoms, 48 k-points): 37 s on 16 vCPUs (AMD EPYC)."]}}